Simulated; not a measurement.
{"formula": "Y3Mg2Au3Zn", "space_group": "Amm2", "property": "Mössbauer parameters", "of": {"nucleus": "197Au"}, "method": {"name": "r²SCAN", "program": "dft", "known_error": "Those of linear gold(I) were 11 to 38% too small, and those of square-planar gold(III) up to 1.9 mm/s off, most of all where the measured one is near zero."}, "notes": ["Spin–orbit coupling is left out, which can move the gradients at and beside Au. In our tests it moved some heavy elements' by next to nothing, and Bi's in Bi₂Se₃ by over half.", "The line was fitted to shifts from −1.47 to +2.45 mm/s, so one outside that range may be further off."], "structure": {"cell": {"a": 4.029, "b": 13.064, "c": 7.49}, "sites": [["Y", "2a", 0, 0, 0], ["Y", "4d", 0, 0.1987, 0.3639], ["Mg", "4e", 0.5, 0.1211, 0.6969], ["Au", "2a", 0, 0, 0.5697], ["Au", "4e", 0.5, 0.1688, 0.0699], ["Zn", "2b", 0.5, 0, 0.3225]], "relaxed_in": "r²SCAN", "starting_structure": "a guess, made by putting other elements into another crystal's structure, and relaxing or resizing it with learned potentials"}, "values": {"sites": {"Au1": {"isomer_shift_mm_per_s": null, "quadrupole_splitting_mm_per_s": -0.75, "Vzz_1e21_V_per_m2": -6.83, "asymmetry": 0.44, "Vzz_axis": "along c"}, "Au2": {"isomer_shift_mm_per_s": null, "quadrupole_splitting_mm_per_s": 1.96, "Vzz_1e21_V_per_m2": 17.3, "asymmetry": 0.67, "Vzz_axis": "along a"}}}, "ground_state": {"method": "r²SCAN", "program": "dft", "energy_above_hull_meV_per_atom": 0, "magnetic_order": "none"}, "notes_on_the_results": {"notes": ["The parameters are for atoms at rest. Velocities are for the γ ray of 77.3 keV. The splitting has the sign of eQVzz, for the ground level's tabulated quadrupole moment Q of +547 mb (Stone, IAEA, INDC(NDS)-0833, 2021). A site's number counts its element's sites in the structure's order.", "At Au1 the isomer shift comes out as +5.96 mm/s.", "At Au2 the isomer shift comes out as +6.56 mm/s.", "By Löwdin's projections in the DFT code, Au1's d orbitals hold 9.72 electrons, and dxy + dx²−y² − (dxz + dyz)/2 − dz² is +0.02, with z along the axis of Vzz; Au2's d orbitals hold 9.61 electrons, and dxy + dx²−y² − (dxz + dyz)/2 − dz² is +0.02, with z along the axis of Vzz. These counts move charge from anions to cations, so they compare only between sites with like neighbours, and to about 0.03 electron. A positive imbalance makes Vzz more positive, but uneven p orbitals, which aren't counted, often outweigh it.", "The isomer shift is against a source in Pt, from the density at the nucleus by a straight line that is fitted to the measured shifts of 12 sites. It misses those by nearly a fifth of their range, so the shift isn't given as a value."]}, "run_times": {"this_property": ["r²SCAN single point with electric field gradients (9 atoms, 2,112 k-points): 5.1 min on 4 vCPUs (Intel Xeon).", "r²SCAN single point with electric field gradients on a coarser k-mesh as a check (9 atoms, 1,040 k-points): 2.2 min on 4 vCPUs (Intel Xeon).", "r²SCAN single point (9 atoms, 480 k-points): 50 s on 4 vCPUs (AMD EPYC).", "Together these used 33 vCPU-minutes."]}}